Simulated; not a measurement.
{"material": "amorphous SiO₂/largely crystalline HfO₂ with an oxide layer of 50% Li and 50% P", "family": "dipole layers between amorphous silica and largely crystalline hafnia", "design": {"dopant": "Li", "codopant": "P", "share": 50}, "added_cations_1e14_per_cm2": {"Li": 3.63, "P": 3.63}, "method": "Learned potentials made this structure. NEP89 quenched the two films, and PET-MAD relaxed them, and then, with every mass set to 25 u, melted the middle of the stack at 5000 K, held it at 3200 K for 4.5 ps, cooled it to 1400 K in 9 ps and then to 100 K, and relaxed it. r²SCAN at 500 eV (PAW, Γ point, dipole correction) then relaxed it for up to 12 steps, towards 0.12 eV/Å. Atoms tagged 0 stayed where the potentials put them, and those tagged 2 moved as one body. The undoped stacks' and crystalline oxides' values were calculated beforehand in the DFT code, with the same PAW files. A threshold shift is the vacuum step of a blank, which is the same stack with a layer of HfO₂, less this stack's. In trials with P alone, no chain of bonds joined the silica to the hafnia in 3 of 16 cells. The shift of such a cell is that of two separate faces with the oxide between them, and not of a bonded gate stack.", "check_against_measurements": "This method missed its check: for six elements, differences between mean shifts were 0.32 V off, where 0.25 was allowed and predicting no change gives 0.44. That supports a large change's direction, and not its size. The other quantities are unchecked. No measured shift was compared for Li. No measured shift was compared for P.", "limits": "There is no silicon channel, gate metal or fixed charge, and the layer was put at the interface by hand. The potentials have no explicit long-range electrostatics. PET-MAD's energies favour large dipoles more than r²SCAN's do, so it probably exaggerates differences between layers. The slab's free faces can set its gap. The melt's height is fixed by an assumed volume for each oxide, which the added thickness mostly repeats.", "note": "This is one small glass. Its step scatters from glass to glass by 0.6 to 1.2 V, depending on the layer, so only the mean of many is a prediction. A state's shares are as the DFT code divides it among the atoms, and another division would give other shares.", "zero_of_the_shifts": "The blank only adds HfO₂ to HfO₂, which should shift nothing, yet its vacuum step lies 0.26 ± 0.05 V from that of the stack with no layer, for an unknown cause. So the zero of these shifts is unsure by about that much, and those from the blank were mostly more negative than the measured ones.", "threshold_shift_of_all_cells_V": {"mean": -0.717, "standard_error": 0.1, "cells": 127, "mean_from_the_stack_with_no_layer": -0.445}, "r2SCAN": {"vacuum_step_hafnia_less_silica_eV": -0.618, "slab_gap_eV": 4.218, "highest_filled_state_shares": {"O": 0.94, "Si": 0.0, "Hf": 0.01, "P": 0.04, "Li": 0.0}, "lowest_empty_state_shares": {"O": 0.4, "Si": 0.0, "Hf": 0.6, "P": 0.0, "Li": 0.0}, "threshold_shift_V": 0.071, "largest_force_left_eV_per_angstrom": 0.095, "dopants": {"Li": {"effective_coordination_number": 3.04, "oxygen_bond_angstrom": 1.972, "share_of_its_oxygens_on_Si": 0.46, "share_of_its_oxygens_on_Hf": 0.31}, "P": {"effective_coordination_number": 3.88, "oxygen_bond_angstrom": 1.537, "share_of_its_oxygens_on_Si": 0.0, "share_of_its_oxygens_on_Hf": 0.73}}, "Si_O_Si_bridges": 46, "oxygens_on_one_Si": 4, "O_O_bonds": 0}, "structure_from_the_learned_potentials": {"cell_angstrom": [10.5, 10.5, 29.0], "elements": "O O Si Si O O O O O Si O O O Si Si Si O O Si O Si O O Si O Si O Si O O O O O O O Si Si O Si O Si Si Si O O O Si Si O Si O O O O Si O O Si O O O O O O Si O O O O O Si O Hf O O O O Hf Hf Hf O O O O O Hf O Hf O Hf O O O O Hf Hf O O Hf O O O Hf Hf Hf O O O O Hf O O Hf O O Hf Hf O O O O O O O O Hf O Hf O O O O Hf O O O Hf Hf O Hf O O Hf O O P O O O Li Li O P O O Li O O O Li P O O P", "tags": "01011100010100111110101100111011011000000010000101000001101110110101001122121222111121212111222212121112122211222112112212211112111212212221121211111111111111111111", "positions_angstrom": [[4.548, 9.423, 6.335], [9.851, 3.421, 9.431], [1.286, 8.733, 8.944], [0.659, 2.516, 9.853], [5.486, 4.242, 13.103], [3.781, 0.463, 10.392], [8.358, 1.677, 8.505], [8.595, 7.397, 7.798], [8.01, 4.345, 7.61], [3.743, 6.642, 10.211], [7.079, 8.586, 5.845], [0.631, 1.434, 11.083], [4.397, 6.359, 8.722], [4.321, 5.8, 7.225], [6.349, 8.435, 12.721], [3.781, 9.674, 11.391], [9.073, 8.662, 10.307], [8.278, 5.219, 12.604], [9.783, 5.835, 12.87], [0.946, 1.65, 8.487], [9.339, 7.387, 9.274], [2.76, 8.645, 8.256], [6.038, 1.345, 9.797], [5.218, 4.337, 11.556], [8.089, 6.135, 5.619], [7.242, 4.876, 6.266], [7.724, 9.349, 12.514], [4.436, 1.823, 9.813], [5.245, 9.56, 12.134], [6.336, 0.711, 5.363], [3.726, 8.215, 10.67], [2.263, 6.067, 10.437], [6.229, 2.314, 7.402], [6.703, 7.159, 11.746], [2.314, 4.705, 12.89], [0.662, 1.818, 6.876], [0.393, 9.435, 6.269], [3.767, 2.085, 8.337], [6.037, 2.273, 5.805], [2.039, 2.406, 6.3], [8.977, 3.139, 8.074], [6.831, 1.205, 8.403], [1.065, 10.454, 11.569], [0.237, 0.528, 5.97], [6.647, 10.227, 7.782], [4.456, 2.57, 5.664], [3.451, 2.866, 6.92], [9.172, 8.808, 11.951], [1.895, 8.942, 5.827], [1.694, 4.878, 11.399], [9.952, 2.892, 6.791], [6.951, 3.549, 5.293], [3.434, 4.455, 7.202], [9.718, 8.455, 5.676], [8.378, 7.651, 6.211], [4.449, 3.108, 10.781], [1.75, 3.572, 10.399], [3.227, 8.516, 6.682], [10.283, 9.904, 12.365], [0.142, 5.246, 11.642], [2.493, 10.124, 12.363], [3.613, 6.975, 6.355], [4.523, 5.776, 11.301], [6.644, 4.574, 10.741], [6.135, 9.835, 6.285], [8.58, 6.188, 10.071], [0.512, 7.299, 9.121], [9.576, 7.424, 12.643], [0.296, 9.447, 7.882], [5.799, 5.492, 6.659], [7.534, 5.821, 11.253], [1.342, 9.561, 10.27], [1.519, 0.162, 22.177], [5.353, 8.916, 21.698], [0.132, 8.348, 15.321], [0.15, 0.165, 23.65], [1.18, 7.124, 19.936], [9.356, 1.911, 23.277], [1.518, 7.162, 22.176], [9.356, 8.91, 23.28], [4.362, 3.469, 19.487], [6.265, 2.586, 15.393], [1.234, 2.648, 14.813], [10.37, 5.394, 14.28], [5.399, 7.165, 23.656], [5.204, 9.064, 15.942], [8.21, 0.161, 23.705], [5.249, 5.301, 19.518], [2.63, 1.912, 21.893], [8.198, 4.412, 18.566], [9.66, 5.647, 18.718], [4.242, 0.589, 19.032], [0.151, 7.164, 23.65], [8.21, 3.662, 23.704], [4.103, 8.91, 23.281], [6.767, 7.162, 22.182], [1.466, 1.572, 17.904], [0.103, 5.417, 21.693], [2.648, 10.311, 18.055], [7.878, 1.912, 21.894], [6.626, 0.079, 20.012], [9.035, 9.781, 16.718], [8.011, 9.993, 18.428], [1.518, 3.662, 22.176], [5.17, 8.987, 19.575], [8.21, 7.161, 23.707], [5.399, 0.164, 23.655], [7.879, 5.413, 21.893], [9.574, 2.788, 18.34], [5.542, 1.982, 19.541], [7.881, 8.911, 21.894], [5.399, 3.664, 23.656], [4.102, 5.411, 23.282], [0.896, 4.195, 16.855], [8.777, 8.373, 19.143], [4.103, 1.91, 23.283], [0.179, 2.281, 16.487], [6.1, 0.148, 15.06], [0.104, 8.916, 21.693], [5.352, 5.416, 21.699], [5.939, 7.214, 20.058], [0.15, 3.663, 23.648], [2.958, 3.662, 23.704], [5.854, 8.049, 14.195], [9.49, 0.328, 19.457], [0.356, 1.865, 19.588], [3.548, 10.076, 16.287], [6.768, 0.161, 22.183], [6.563, 1.688, 13.117], [1.253, 3.726, 19.957], [6.9, 3.669, 20.039], [2.958, 0.161, 23.705], [1.571, 4.552, 14.837], [0.103, 1.916, 21.691], [2.632, 8.912, 21.89], [6.154, 9.18, 17.722], [9.355, 5.412, 23.278], [6.767, 3.662, 22.182], [5.352, 1.917, 21.698], [1.058, 5.38, 18.726], [1.451, 0.047, 20.029], [2.957, 7.161, 23.703], [0.121, 8.831, 19.611], [2.63, 5.412, 21.892], [6.584, 5.471, 18.175], [10.49, 9.47, 16.244], [3.369, 5.22, 15.71], [3.398, 8.663, 18.901], [0.786, 9.236, 17.664], [7.173, 3.577, 13.342], [6.684, 0.524, 11.739], [4.225, 1.624, 14.225], [3.273, 6.259, 16.883], [3.63, 5.655, 18.272], [8.684, 1.79, 15.844], [2.535, 0.932, 14.73], [1.814, 6.624, 17.082], [4.271, 7.326, 16.472], [0.61, 0.315, 15.768], [4.777, 5.348, 14.333], [5.693, 1.451, 14.333], [7.837, 3.936, 16.624], [6.918, 1.799, 17.725], [7.458, 2.477, 16.415]]}, "structure_after_r2SCAN": {"cell_angstrom": [10.5, 10.5, 29.0], "elements": "O O Si Si O O O O O Si O O O Si Si Si O O Si O Si O O Si O Si O Si O O O O O O O Si Si O Si O Si Si Si O O O Si Si O Si O O O O Si O O Si O O O O O O Si O O O O O Si O Hf O O O O Hf Hf Hf O O O O O Hf O Hf O Hf O O O O Hf Hf O O Hf O O O Hf Hf Hf O O O O Hf O O Hf O O Hf Hf O O O O O O O O Hf O Hf O O O O Hf O O O Hf Hf O Hf O O Hf O O P O O O Li Li O P O O Li O O O Li P O O P", "tags": "01011100010100111110101100111011011000000010000101000001101110110101001122121222111121212111222212121112122211222112112212211112111212212221121211111111111111111111", "positions_angstrom": [[4.548, 9.423, 6.335], [9.84, 3.396, 9.44], [1.286, 8.733, 8.944], [0.646, 2.487, 9.853], [5.636, 4.189, 13.007], [3.772, 0.432, 10.342], [8.358, 1.677, 8.505], [8.595, 7.397, 7.798], [8.01, 4.345, 7.61], [3.757, 6.607, 10.205], [7.079, 8.586, 5.845], [0.618, 1.413, 11.088], [4.397, 6.359, 8.722], [4.321, 5.8, 7.225], [6.399, 8.313, 12.455], [3.786, 9.644, 11.334], [9.098, 8.611, 10.271], [8.309, 5.157, 12.47], [9.822, 5.749, 12.796], [0.946, 1.65, 8.487], [9.363, 7.347, 9.246], [2.76, 8.645, 8.256], [6.03, 1.319, 9.785], [5.263, 4.305, 11.492], [8.089, 6.135, 5.619], [7.242, 4.876, 6.266], [7.751, 9.25, 12.399], [4.43, 1.806, 9.804], [5.301, 9.479, 11.962], [6.336, 0.711, 5.363], [3.662, 8.173, 10.661], [2.288, 6.002, 10.324], [6.229, 2.314, 7.402], [6.771, 7.113, 11.419], [2.411, 4.698, 12.74], [0.662, 1.818, 6.876], [0.393, 9.435, 6.269], [3.767, 2.085, 8.337], [6.037, 2.273, 5.805], [2.039, 2.406, 6.3], [8.977, 3.139, 8.074], [6.831, 1.205, 8.403], [1.076, 10.439, 11.575], [0.237, 0.528, 5.97], [6.647, 10.227, 7.782], [4.456, 2.57, 5.664], [3.451, 2.866, 6.92], [9.222, 8.732, 11.91], [1.895, 8.942, 5.827], [1.723, 4.835, 11.298], [9.952, 2.892, 6.791], [6.951, 3.549, 5.293], [3.434, 4.455, 7.202], [9.718, 8.455, 5.676], [8.378, 7.651, 6.211], [4.44, 3.095, 10.752], [1.778, 3.516, 10.328], [3.227, 8.516, 6.682], [10.302, 9.845, 12.344], [0.177, 5.199, 11.548], [2.529, 10.117, 12.345], [3.613, 6.975, 6.355], [4.555, 5.758, 11.295], [6.643, 4.521, 10.583], [6.135, 9.835, 6.285], [8.682, 6.071, 9.96], [0.512, 7.299, 9.121], [9.6, 7.346, 12.6], [0.296, 9.447, 7.882], [5.799, 5.492, 6.659], [7.589, 5.725, 11.093], [1.357, 9.567, 10.262], [2.034, -0.17, 21.709], [5.869, 8.584, 21.23], [0.806, 8.077, 14.83], [0.665, -0.166, 23.182], [1.656, 6.821, 19.494], [9.871, 1.579, 22.809], [2.033, 6.83, 21.708], [9.871, 8.578, 22.812], [4.846, 3.134, 19.027], [6.589, 2.315, 15.064], [1.412, 2.573, 14.416], [10.437, 5.261, 14.175], [5.914, 6.833, 23.188], [5.497, 8.798, 15.594], [8.726, -0.171, 23.238], [5.671, 4.977, 19.046], [3.146, 1.58, 21.425], [8.611, 4.07, 18.081], [10.024, 5.306, 18.423], [4.738, 0.282, 18.593], [0.666, 6.832, 23.182], [8.725, 3.33, 23.236], [4.618, 8.578, 22.813], [7.282, 6.83, 21.714], [1.855, 1.271, 17.434], [0.618, 5.086, 21.225], [3.102, 10.071, 17.682], [8.394, 1.58, 21.426], [7.136, -0.265, 19.538], [9.536, 9.348, 16.217], [8.496, 9.599, 17.931], [2.033, 3.33, 21.708], [5.638, 8.668, 19.124], [8.725, 6.829, 23.239], [5.914, -0.168, 23.187], [8.394, 5.081, 21.425], [9.926, 2.408, 17.941], [6.046, 1.664, 19.09], [8.396, 8.579, 21.426], [5.914, 3.332, 23.188], [4.618, 5.079, 22.814], [1.181, 3.875, 16.605], [9.266, 8.007, 18.662], [4.619, 1.578, 22.815], [0.494, 1.963, 16.053], [6.362, -0.117, 14.65], [0.619, 8.584, 21.226], [5.868, 5.084, 21.231], [6.407, 6.882, 19.549], [0.665, 3.331, 23.18], [3.473, 3.331, 23.236], [5.921, 7.733, 13.865], [9.967, -0.055, 18.967], [0.781, 1.536, 19.131], [3.879, 9.825, 15.862], [7.283, -0.171, 21.715], [6.785, 1.553, 12.774], [1.721, 3.361, 19.524], [7.395, 3.348, 19.586], [3.474, -0.171, 23.237], [1.724, 4.485, 14.668], [0.618, 1.585, 21.223], [3.147, 8.58, 21.422], [6.607, 8.86, 17.266], [9.87, 5.08, 22.81], [7.282, 3.33, 21.714], [5.867, 1.585, 21.23], [1.426, 5.04, 18.4], [1.93, -0.259, 19.567], [3.473, 6.83, 23.235], [0.594, 8.513, 19.146], [3.146, 5.08, 21.424], [6.944, 5.048, 17.638], [11.02, 9.161, 15.769], [3.701, 4.899, 15.38], [3.856, 8.378, 18.457], [1.282, 8.955, 17.202], [7.299, 3.462, 13.174], [6.801, 0.356, 11.457], [4.488, 1.408, 13.907], [3.604, 5.947, 16.523], [3.966, 5.391, 17.927], [9.0, 1.339, 15.398], [2.819, 0.617, 14.311], [2.117, 6.261, 16.659], [4.571, 7.038, 16.102], [1.017, 0.061, 15.292], [5.086, 5.529, 14.118], [5.954, 1.228, 13.996], [8.386, 3.574, 16.101], [7.332, 1.537, 17.312], [7.857, 2.146, 15.974]]}, "run_times": ["melt and quench of 2 cells with the learned potential PET-MAD, 64 runs (164 atoms): 2,331 to 5,961 s each on 4 vCPUs (AMD EPYC, Intel Xeon).", "r²SCAN relaxation, 128 runs (164 atoms): 110 to 1,378 s each on 16 vCPUs (AMD EPYC, Intel Xeon).", "HSE06 single point, 4 runs (164 atoms): 411 to 694 s each on 16 vCPUs (AMD EPYC, Intel Xeon)."]}